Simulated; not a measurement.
{"formula": "CsRb2Bi", "space_group": "Fm-3m", "property": "lattice thermal conductivity", "of": {"temperature_K": 300}, "method": {"name": "the phonons' Boltzmann equation with three-phonon, four-phonon and isotope scattering, and wave-like tunnelling between branches, on forces from r²SCAN+rVV10", "program": "The DFT code, phono3py 4.13 and FourPhonon 1.3, with our own scripts for the force constants", "known_error": "In our tests near 300 K, some in PBEsol, crystals that were too anharmonic for this method or had imaginary modes came out at 0.3 to 4 times the measured value."}, "notes": ["Cs and Rb are ordered here on sites with like surroundings, over which a real sample may mix them at random. The conductivity is the ordered model's. Scattering by disorder is left out, so the disordered alloy's may be several times lower, above all where it mixes unlike masses.", "Wavevectors q are in the reciprocal axes of the conventional cell.", "The vibrations are calculated without spin–orbit coupling, which can shift them with such heavy atoms.", "The remaining notes are on the crystal's structure and ground state.", "The ground state's two gaps alone don't show whether spin–orbit coupling has inverted the bands.", "Without spin–orbit coupling, the gap in r²SCAN+rVV10 of a compound of Pb, Bi or Po can be far wider than the real one, as it is in PbTe and Bi₂Te₃.", "With spin–orbit coupling a gap in r²SCAN+rVV10 is usually too narrow, unless the bands are inverted, so it needn't be nearer the real one than the gap without."], "caution": "Some of these results are doubtful; see the notes after them.", "structure": {"cell": {"a": 8.95}, "sites": [["Cs", "4a", 0, 0, 0], ["Rb", "8c", 0.25, 0.25, 0.25], ["Bi", "4b", 0.5, 0.5, 0.5]], "relaxed_in": "r²SCAN+rVV10", "starting_structure": "a calculated one from the Materials Project"}, "values": {"conductivity_W_per_m_K": null}, "ground_state": {"method": "r²SCAN+rVV10", "program": "dft", "energy_above_hull_meV_per_atom": 0, "magnetic_order": "none"}, "notes_on_the_results": {"notes": ["The conductivity isn't settled, since at 300 K the calculated widths of its phonons are on average 14.3% of their frequencies, and we trust this perturbation theory only up to 8%. Without four-phonon scattering, whose calculated rates are unsure once they are so high, the mean width would be 7.8%. The fitted force constants give no imaginary phonon.", "The solution itself came to 0.32 W/(m K), as a mean over directions. That and the figures below may be far off, and count as no values. In our tests, crystals that were too anharmonic mostly came out at 0.4 to 0.9 times their measured conductivities, but CuI at 4 times. The force constants were fitted to the forces in 72 randomly displaced supercells, with Born charges found by perturbation theory with r²SCAN.", "The heat capacity is 0.92 MJ/(m³ K). In displacements as large as classical thermal motion's, the cubic forces are 25% of the harmonic ones. The strongest bonds set that figure, which says little of a loosely held atom. Over all the modes, most of which carry little heat, the phonons' widths are on average 14.3% of their frequencies, and would be 7.8% without four-phonon scattering. Four-phonon collisions make 31% of the scattering of those that carry the heat.", "Half of the heat is carried by phonons below 22 cm⁻¹, and nine tenths below 67, in a spectrum that reaches 86. Half is carried by free paths of over 2.1 nm, in modes that hold 2.6% of the heat capacity. Half is carried by phonons that are faster than 1.2 km/s, and half by those that live longer than 2.0 ps. These medians follow whichever modes still carry the heat, so more scattering can raise them.", "By frequency, in steps of 10 cm⁻¹ from zero, the shares of the heat are 15, 31, 13, 12, 10, 4, 8 and 6%, with 1% above 80. By branch, counted from the lowest at each wavevector, the first 6 carry 20, 18, 26, 9, 8 and 4%, and the other 6 together 16%.", "These are the 8 modes with the largest shares of the heat on this mesh of 3,375 wavevectors, each with its number of equivalent wavevectors, its frequency, speed and lifetime, and their joint share: branch 3 at q = (1/15, 1/15, 1/15), ×8, 11 cm⁻¹, 2.4 km/s, 21 ps, 5.2%; branch 3 at q = (2/15, 0, 0), ×6, 10 cm⁻¹, 1.9 km/s, 34 ps, 3.7%; branch 3 at q = (1/5, 1/15, 1/15), ×24, 18 cm⁻¹, 2.3 km/s, 7.3 ps, 3.3%; branch 3 at q = (2/15, 2/15, 0), ×12, 16 cm⁻¹, 2.2 km/s, 10.0 ps, 2.5%; branch 1 at q = (1/5, 1/15, 1/15), ×24, 10 cm⁻¹, 1.4 km/s, 14 ps, 2.4%; branch 2 at q = (1/15, 1/15, 1/15), ×8, 5 cm⁻¹, 1.2 km/s, 38 ps, 2.2%; branch 1 at q = (1/15, 1/15, 1/15), ×8, 5 cm⁻¹, 1.2 km/s, 38 ps, 2.2%; branch 2 at q = (1/5, 1/15, 1/15), ×24, 12 cm⁻¹, 1.5 km/s, 10 ps, 2.1%. The modes nearest Γ also stand for the longer waves that the mesh misses, so their shares, and those of the lowest frequencies, depend on the mesh. The four-phonon rates are sampled at random, so the lifetime and share of a mode that is scattered mostly that way can be far off.", "It would be 45% higher without four-phonon scattering, the same with one isotope of each element, and the same by relaxation times. Tunnelling between modes gives 26% of it, or 0.09 W/(m K), which is left out of the shares of the heat above. Our own correction for the longest sound waves, which phono3py's mesh samples poorly, gives 6% of the conductivity. In grains of 100 nm, whose walls scatter every phonon, it is 0.30 W/(m K), or 94% as much. That includes 0.08 W/(m K) of tunnelling, which was calculated again with the walls' scattering added to the modes' widths. Of the heat in those grains, tunnelling aside, half is carried below 25 cm⁻¹ and nine tenths below 69, and the lowest three branches carry 60%. Tunnelling isn't calculated again for the mean values without four-phonon scattering and with one isotope of each element, but is held at 0.09 W/(m K).", "By the fitted force constants, the lowest optical mode at Γ is 42 cm⁻¹, with 62% of its kinetic energy on Cs and 38% on Bi; and the lowest mode of the waves that double the cell, at X, is 9 cm⁻¹, moving the atoms mostly across the wavevector, with 61% of its kinetic energy on Cs, 23% on Rb and 17% on Bi. Under 40 cm⁻¹ the fit can be off by tens of cm⁻¹, and can hide a weak instability. A mode can be low because its atoms are heavy, so these shares needn't show which atom is held most loosely.", "At 300 K its phonons are strongly damped. Heat then also shifts their frequencies, which is left out, and can change the value by a third or more.", "A separate calculation of its harmonic spectrum, by frozen waves, found no imaginary mode at its own wavevectors."]}, "run_times": {"this_property": ["Drawing of randomly displaced supercells: 1 s on 4 vCPUs (Intel Xeon).", "r²SCAN+rVV10 single point, 48 runs: from 6 s (24 atoms, 2×2×2 k-mesh) to 39 s (32 atoms, 18 k-points) on 16 vCPUs, summing to 13 min.", "r²SCAN+rVV10 single point, 28 runs: from 13 s (16 atoms, 2×2×2 k-mesh) to 35 s (24 atoms, 6 k-points) on 4 vCPUs (Intel Xeon), summing to 12 min.", "r²SCAN DFPT permittivity and Born charges with their ground state (4 atoms, 5×5×5 k-mesh, 7×7×7 k-mesh for the density and further k-points of its own for the field's response): 76 s on 4 vCPUs (Intel Xeon).", "phono3py and FourPhonon, phonon Boltzmann transport with three-phonon scattering and randomly sampled four-phonon processes, after a fit of force constants to given forces (4 atoms, 3,375 three-phonon q-points): 1.8 min on 16 vCPUs (AMD EPYC).", "Together these used 4.8 vCPU-hours."]}}